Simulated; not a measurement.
{"formula": "Ba6Pd2As", "space_group": "C2/m", "property": "orbital make-up of the electronic states", "method": {"name": "r²SCAN+rVV10, with Löwdin's projections of the states", "program": "our DFT code", "known_error": "In our tests on 61 crystals, our DFT code and VASP agreed within 0.05 eV on a centre and 1 point on a share nine times in ten, but another choice of orbitals often changes a share by 10 to 60% of itself, and typically moves a centre by 0.1 eV, or by 0.3 for an early metal's d and 0.7 for a metal's p."}, "notes": ["Our DFT code projects the states on free atoms' orbitals, made orthogonal by Löwdin's method, and our own script averages over energy, so counts and shares are approximate."], "caution": "Some of these results are doubtful; see the notes after them.", "values": {"filled_shells": null, "shares_at_the_fermi_level_percent": null}, "structure": {"cell": {"a": 17.708, "b": 4.602, "c": 11.005, "beta": 105.86}, "sites": [["Ba", "4i", 0.0397, 0, 0.3034], ["Ba", "4i", 0.2963, 0, 0.3691], ["Ba", "4i", 0.3695, 0, 0.9611], ["Pd", "4i", 0.3308, 0, 0.6627], ["As", "2a", 0, 0, 0]], "relaxed_in": "r²SCAN+rVV10", "starting_structure": "a calculated one from the Alexandria database"}, "ground_state": {"method": "r²SCAN+rVV10", "program": "our DFT code", "energy_above_hull_meV_per_atom": 53, "magnetic_order": "ferromagnetic", "kind_of_order_is_decided_in_this_method": false}, "notes_on_the_results": {"notes": ["A run for this analysis departs from the ground state's: a moment differs by 0.58 μB. So one of the two isn't converged, or they are in different states. For that reason its figures, which follow, don't count as the crystal's values. Filled states per atom, of the shells that this analysis covers, with their centre, and in brackets their mean energies around the 10% and the 90% mark: Ba 5p, 6.0 electrons at −14.31 eV (−14.52 to −14.16); Pd 4d, 9.7 electrons at −2.95 eV (−3.16 to −2.82); As 4s, 1.8 electrons at −9.77 eV (−11.28 to −9.28); As 4p, 5.0 electrons at −1.91 eV (−2.74 to −1.25). Energies are from the Fermi level, and states are counted down to −12 eV, or −17 for Ba 5p, As 4s and As 4p. A shell may have gaps between its marks, and a little weight in a distant band can pull either one far out.", "A run for this analysis departs from the ground state's: a moment differs by 0.58 μB. So one of the two isn't converged, or they are in different states. For that reason its figures, which follow, don't count as the crystal's values. States at the Fermi level, per eV and per atom of each element: Ba 5d 0.428, Pd 4d 0.021, As 4s 0.013 and As 4p 0.239. So the states there are 61% Ba 5d, 1% Pd 4d, 6% As 4p and 32% in other orbitals. The d shell of Ba is wide enough to take in part of its neighbours' states, so its share can be too high. All the states, of both spins, per eV and atom: 0.466 at the Fermi level. Below it they average 0.563 over 0.3 eV and 0.382 over 1.5 eV, and above it 0.655 and 1.289. Within 1.5 eV of the Fermi level, and averaged over about 0.1 eV, that density is highest (2.10) at +1.05 eV. It is lowest (0.038) at −1.30 eV.", "The remaining notes are on the crystal's structure and ground state.", "The magnetic order is undecided, since no order with opposed spins was tried. DFT often gives a metal weak moments that the real one lacks, so this one's may not be real."]}, "run_times": {"this_property": ["Our DFT code, r²SCAN+rVV10 single point with density of states, 8 runs (9 atoms, 1,575-point k-mesh for the density of states, spin-polarised): from 6.9 min (256 k-points) to 16 min (720 k-points) on 16 vCPUs (AMD EPYC), summing to 83 min.", "Of these, the runs added for the analysis of the shells (methods run: r²SCAN+rVV10) used 12 vCPU-hours.", "Of these, the runs added for the analysis of the Fermi level (methods run: r²SCAN+rVV10) used 10 vCPU-hours.", "A calculation may also rest on runs that weren't added for it."]}}